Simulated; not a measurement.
{"molecule": "SeO2Br", "what": "The cross section and rate for the ionisation of bromodioxoselenium by electrons, with its polarisability, in the gas", "formula": "BrO2Se", "about": "Each species is calculated as one molecule in vacuum, in its lowest form found. Molecules are chosen to fill series, and some have never been made.", "series": ["The ions of MO2Br, in the gas", "The ions of SeO2X, in the gas", "The ions of SeOₙBr, in the gas", "The ions of SeO2Brₙ, in the gas"], "method": {"structure": "The lowest form found of the neutral, a doublet, from starts that the learned potential OrbMol-v2 proposed. It was relaxed in ωB97X-D3(BJ), in PySCF.", "cross_section": "The binary-encounter-Bethe (BEB) model of Kim and Rudd (Phys. Rev. A 50, 3954), a formula with no fitted constant, on the binding and kinetic energies of Hartree–Fock orbitals from PySCF 2.15.1. Those are in def2-TZVP. The level with the largest share (86%) of the orbital that ωB97X-D3(BJ)'s ion lacks is moved to ωB97M-V's vertical ionisation energy, as is any that lies above that, and the others keep Hartree–Fock's energies, which are often too deep. The rates depend strongly on those levels, so they're rougher than the peak. It's the total over all the ions that a collision gives, but leaves out excitation followed by autoionisation. Orbitals of like energies are listed together. Atoms beyond Ne have that basis uncontracted, and SBKJC core potentials, after Huo and Kim (Chem. Phys. Lett. 319, 576). Ionisation from those cores is left out.", "on_G₀W₀'s_levels": "The same sum, on ωB97X-D3(BJ)'s orbitals in that basis, with their binding energies from PySCF's G₀W₀ (density-fitted, by analytic continuation), and with no level moved. Each estimates a band of the photoelectron spectrum, without spin–orbit coupling, though beyond about 20 eV a real band often breaks up into satellites. Levels that DFT puts deeper than 40 eV only keep DFT's energies, and are marked so. A level's make-up is Löwdin's, in the free atoms' orbitals. Each spin has levels of its own, which only roughly stand for the ion's multiplets.", "dipole_and_polarisability": "ωB97M-V without its VV10 term, in PySCF, with all electrons in x2c-TZVPPall and diffuse functions. The polarisability is the electronic part alone, from the dipole in small static fields."}, "checks_against_measurements": ["On 13 measured peak cross sections of main-group molecules (etchants, CO2 and halides of Si, Ga, Ge and Sn), BEB on Hartree–Fock's levels is off by a mean of 1.54 Å² (20.6%), and it misses the limits that were set beforehand (20% in values, 50% in their differences, and 85% of those with the right sign). Its mean signed error is -9.8%, and its largest is 3.71 Å². Its differences between related molecules are 38% off, and 10 of the 11 that are clearly not zero have the right sign. On those 13, BEB on G₀W₀'s levels is off by 22.7%, and misses the limits too. On 7 more (alcohols, oxides of nitrogen and C2H2), which are too few to judge, the two are off by 12.5% and 20.6%, or 16.1% and 19.5% with a rough value for SiMe4.", "The rates, and the cross sections away from the peak, aren't checked.", "On 240 measured photoelectron bands up to 20 eV, of 50 small closed-shell molecules with no metal (matched in order), G₀W₀ is off by a mean of 0.24 eV (1.6%) and at most 1.0 eV, which passes the limit of 3% that was set beforehand. On 58 measured first bands of closed shells, many with heavy atoms, G₀W₀ is off by a mean of 0.15 eV (1.3%) and at most 0.5 eV, which passes the limit of 3% that was set beforehand. Radicals' aren't checked.", "On 16 measured polarisabilities (of hydrides, halides, three metallocenes and OsO4), ωB97M-V is off by a mean of 0.31 Å³ (3.6%), which passes the limit of 6% that was set beforehand, as do its trends. It had no case like this one, so this counts as unchecked."], "doubts": ["Some of these results are doubtful; see the notes after them."], "vertical_ionisation_energy_eV": {"ωB97M-V": 10.97, "PBE0-D3(BJ)": 10.96, "r²SCAN-D4": 10.92, "B2GP-PLYP-D3(BJ)": 11.45, "CCSD(T)": 11.02}, "Hartree–Fock_orbitals_[binding_eV,kinetic_eV,electrons]": [[11.7, 37.6, 1, "moved to the ionisation energy"], [11.8, 35.1, 1], [12.4, 25.3, 2], [12.7, 22.6, 1], [12.7, 29.8, 1], [13.4, 47.7, 1], [13.9, 53.5, 1], [14.5, 56.1, 1], [15.0, 47.0, 1], [15.6, 48.5, 1], [16.3, 37.9, 1], [17.5, 52.1, 1], [17.9, 42.3, 1], [18.3, 52.4, 1], [18.8, 47.7, 1], [19.8, 58.4, 1], [23.6, 44.0, 1], [24.6, 42.3, 1], [29.1, 16.3, 1], [29.8, 16.0, 1], [35.8, 72.8, 1], [36.7, 68.4, 1], [38.3, 55.0, 1], [40.4, 67.9, 1], [561.4, 794.6, 4]], "BEB_cross_section_Å²": {"12 eV": 0.0558, "15 eV": 0.833, "20 eV": 2.65, "30 eV": 5.49, "50 eV": 8.06, "70 eV": 8.78, "100 eV": 8.73, "200 eV": 7.14, "500 eV": 4.28, "1000 eV": 2.62}, "its_peak": {"eV": 82, "Å²": 8.85}, "BEB_rate_coefficient_for_Maxwellian_electrons_m³_per_s": {"kT = 2 eV": {"value": 1.1e-16, "with_the_methods'_highest_and_lowest_ionisation_energies": [1e-16, 1.1e-16]}, "kT = 3 eV": {"value": 1.2e-15, "with_the_methods'_highest_and_lowest_ionisation_energies": [1.1e-15, 1.2e-15]}, "kT = 5 eV": {"value": 9.2e-15, "with_the_methods'_highest_and_lowest_ionisation_energies": [8.9e-15, 9.2e-15]}, "kT = 10 eV": {"value": 5.4e-14, "with_the_methods'_highest_and_lowest_ionisation_energies": [5.3e-14, 5.4e-14]}}, "on_G₀W₀'s_levels": {"G₀W₀_levels_[binding_eV,kinetic_eV,electrons,make-up]": [[11.1, 43.5, 1, "41% O 2p, 33% Br 4p"], [11.7, 34.0, 2, "70% Br 4p, 30% O 2p"], [11.8, 22.6, 1, "90% Br 4p"], [11.8, 59.2, 1, "94% O 2p"], [12.0, 26.4, 1, "83% Br 4p"], [12.2, 48.4, 1, "67% O 2p, 29% Br 4p"], [12.6, 49.1, 1, "70% O 2p, 28% Br 4p"], [12.6, 59.2, 1, "87% O 2p"], [13.0, 52.3, 2, "77% O 2p"], [15.1, 35.2, 1, "47% O 2p, 43% Se 4p"], [15.4, 55.6, 1, "68% O 2p"], [15.8, 37.6, 2, "46% O 2p, 36% Se 4p"], [16.0, 58.1, 1, "71% O 2p"], [16.2, 34.3, 1, "38% O 2p, 31% Se 4p"], [20.7, 45.5, 1, "32% Se 4s, 29% O 2s"], [21.4, 43.7, 1, "34% Se 4s, 27% O 2s"], [25.6, 17.1, 2, "81% Br 4s"], [30.1, 73.8, 1, "75% O 2s, 21% Se 4p"], [30.9, 75.2, 1, "76% O 2s, 20% Se 4p"], [32.8, 52.2, 2, "55% O 2s, 32% Se 4s"], [524.4, 793.9, 4, "100% O 1s", "DFT's"]], "BEB_cross_section_Å²": {"12 eV": 0.0801, "15 eV": 1.21, "20 eV": 3.47, "30 eV": 6.7, "50 eV": 9.53, "70 eV": 10.2, "100 eV": 10.1, "200 eV": 8.17, "500 eV": 4.86, "1000 eV": 2.96}, "its_peak": {"eV": 78, "Å²": 10.3}, "BEB_rate_coefficient_for_Maxwellian_electrons_m³_per_s": {"kT = 2 eV": 1.6e-16, "kT = 3 eV": 1.6e-15, "kT = 5 eV": 1.2e-14, "kT = 10 eV": 6.7e-14}, "agreement": "Its first level, at 11.07 eV, is 1% above ωB97M-V's vertical ionisation energy without its spin–orbit shift. Its peak is 16% above that on Hartree–Fock's levels, and its rate at kT = 3 eV is 37% above theirs."}, "in_ωB97M-V": {"dipole_moment_D": 2.29, "mean_polarisability_Å³": 9.36}, "atoms_in_ωB97X-D3(BJ)_Å": "Se 0.000 0.000 0.000; O -1.058 -0.139 -1.200; O -0.435 0.844 1.295; Br 1.907 1.047 -0.885", "notes_on_the_results": {"doubts": ["In ωB97M-V, SeO2Br⁺ at the neutral's structure is a mixture of spins (⟨S²⟩ is 0.52, against 0.00 for a pure singlet), and no energy is corrected for that."]}, "run_times": ["ωB97X-D3(BJ) relaxations of a neutral species, with its vibrations, and its single points in four functionals and with spin–orbit coupling, and its ions at that structure, its Hartree–Fock orbitals and its dipole in small fields, in PySCF (4 atoms): 623 s on 4 vCPUs (AMD EPYC).", "ωB97X-D3(BJ) single points of a neutral and its cation, with the neutral's Hartree–Fock orbitals and G0W0 levels, in PySCF (4 atoms): 97 s on 4 vCPUs (AMD EPYC)."]}